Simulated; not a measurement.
{"formula": "TlI", "space_group": "Pm-3m", "property": "relaxed structure and ground state", "method": {"name": "vdW-DF2", "program": "VASP 6.6.1", "in_general": "The crystal is relaxed with density functional theory in VASP, a plane-wave PAW code, using vdW-DF2, a nonlocal van der Waals functional, with spin. DFT starts from a learned potential's guess (PET-MAD or PET-OMat) where that lies near the starting structure, and from the starting structure too where the guess goes far. A few collinear magnetic orders are tried wherever a moment survives, and the relaxation keeps the starting symmetry unless such an order lowers it. All this is at 0 K, for perfectly ordered crystals, without zero-point energy, spin–orbit coupling or a Hubbard U. VASP gives the energies, forces and stresses, and our own optimiser moves the atoms and the cell, with the stress corrected for the finite cutoff.", "caveats": ["Spin–orbit coupling, which is left out, may narrow this gap. In our tests on 202 insulators with thallium, pooled over methods from PBE and r²SCAN to hybrids and G₀W₀, it took 0.15 eV off the gap in the median, and up to 1.0."]}, "structure": {"cell": {"a": 4.411}, "sites": [["Tl", "1a", 0, 0, 0], ["I", "1b", 0.5, 0.5, 0.5]], "relaxed_in": "vdW-DF2", "starting_structure": "a calculated one from the Materials Project", "before_relaxation": {"space_group": "Pm-3m", "cell": {"a": 4.238}, "sites": [["Tl", "1a", 0, 0, 0], ["I", "1b", 0.5, 0.5, 0.5]]}}, "values": {"volume_Å3_per_atom": 42.92, "density_g_per_cm3": 6.41, "formation_energy_eV_per_atom": -0.743, "band_gap_eV": 1.94, "least_direct_gap_eV": 2.11, "magnetic_order": "none"}, "notes_on_the_results": {"notes": ["Relaxed TlI: space group Pm-3m, 2 atoms in the primitive cell, 42.92 Å³ per atom, 6.41 g/cm³", "Neighbours: Tl has 8 I at 3.82 Å [TlI₈ cube]. I has 8 Tl at 3.82 Å.", "Formation energy: −0.743 eV per atom, from hcp Tl (space group P6_3/mmc) and solid I₂ (space group Cmce).", "Magnetism: no moments survive from a start with parallel spins.", "Band gap (vdW-DF2): 1.94 eV, indirect, from a point near k = (0.17, 0.17, 0.17) to R. The least direct gap is 2.11 eV, at X. Spin–orbit coupling, which is left out, may narrow this gap. In our tests on 202 insulators with thallium, pooled over methods from PBE and r²SCAN to hybrids and G₀W₀, it took 0.15 eV off the gap in the median, and up to 1.0. Here k is in the reciprocal axes of the conventional cell."]}, "run_times": {"this_calculation": ["VASP, vdW-DF2 single point (2 atoms, 54 k-points, spin-polarised, light settings): 10 s on 16 vCPUs (AMD EPYC).", "The learned potential PET-OMat, finite-difference Hessian to precondition DFT's relaxation, 2 runs (2 atoms): 8 to 10 s each on 4 vCPUs (AMD EPYC).", "VASP, vdW-DF2 relaxation, 2 runs (2 atoms, 3 steps): 25 s (54 k-points) and 33 s (256 k-points) on 16 vCPUs (AMD EPYC).", "VASP, vdW-DF2 single point with band energies (2 atoms, 5×5×5 k-mesh, bands at 77 k-points): 20 s on 16 vCPUs (Intel Xeon).", "Together these used 25 vCPU-minutes."]}}